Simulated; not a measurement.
{"material": "amorphous ZrO₂", "defect": "Sc in place of Zr", "method": "These results are calculated by density functional theory, in the hybrid HSE06 unless a key names another functional. The film is modelled by 6 periodic cells, with no surface, which were chosen from 12 for a low energy and a wide gap. First the learned potential PET-MAD-S 1.6 quenched them from the melt at about 70 K/ps, with springs to keep hot anions from pairing. r²SCAN then aged each by keeping whichever of over 100 local disturbances lowered it, and r²SCAN+rVV10 relaxed it to zero stress. Plain r²SCAN then relaxed its atoms once more. Each site is a random Zr atom of a cell. The film only relaxes about the defect, and isn't melted or annealed with it, so an impurity that was there during growth may be bonded otherwise. Our plane-wave PAW DFT code relaxed each charge at fixed volume and spin, first in r²SCAN (500 eV) from distorted starts and from the neighbouring charges' structures, and then in HSE06 (450 eV) from the best of those, at Γ. Spin–orbit coupling and zero-point motion are left out. Charged cells have Kumagai and Oba's correction, and vertical levels that of Gake et al., both in our own code, with the film's dielectric constants from perturbation theory in r²SCAN, at Γ in one to three of its cells.", "known_error": "In our tests, mostly on vacancies, H and main-group guests in oxides and nitrides, a site's thermodynamic level in HSE06 moved by 0.05 eV in VASP at the same structures (root mean square), by 0.2 in a cell four times as large, and by 0.2 with 60% more starts, which moved a mean of six sites by 0.1. Most hardly moved, and a few by 1 eV or more. Those starts moved HSE06's vertical levels by 0.4 eV, and formation energies in both HSE06 and r²SCAN by 0.2, apart from two sites in Si₃N₄. Where we compared them, HSE06's gaps of such cells lay from about 1.5 eV under measured ones (SiO₂ and AlN) to about 1 over (Nb₂O₅), so whether a level near an edge is in a real film's gap isn't settled.", "check_against_measurements": "In HSE06, eleven vertical levels in amorphous oxides were 0.9 eV from measured absorption, photoemission and detrapping energies (root mean square), which misses our bar of 0.6, though an absorption also has the attraction that these leave out. The error in a change was 1.2 eV, against 2.1 for predicting none. HSE06's thermodynamic levels in two silicate glasses failed against redox potentials in melts: under 80% of pairs were in order, and changes were worse than predicting none. A melt compensates each charge and these cells don't, and the errors follow the defect's charge, by about 1 eV for each unit.", "definitions": "A level is the Fermi level at which two relaxed charges are equal in energy, whatever barrier lies between them. A vertical level keeps the atoms of its first charge, and has no attraction between electron and hole. Each method's edges are its own highest filled and lowest empty levels of the same cell with nothing added. They can be tail states, and they and the film's own traps can lie on the miscoordinated atoms that a fast quench leaves. U is the level at which a charge gains an electron less that at which it loses one. It is given only at sites where every carrier is on or beside the defect, and the spin on the Sc changes in both steps with no bond between anions made or broken, so its mean needn't be the difference of the mean levels. A carrier counts as spread if under about half of it lies in a sphere of 15 atoms' volume. So small a cell can't hold a shallow, hydrogen-like state. A state with no unpaired electron is spin-restricted. Each method has its own state of each charge, which is the lowest that it found, except that one with a spread carrier has to be 0.7 eV lower to count, and one with a carrier trapped elsewhere 0.5 eV. Charges that weren't tried can be lower, as the film itself can trap further carriers. A bond is any contact within 0.45 Å of the covalent radii's sum that no third atom bridges at over 80°. Formation energies have the Fermi level at the method's own valence edge, and exchange atoms with hcp Sc and ω-Zr. They leave out what the glass itself gained, where undoing the defect shows a gain. If the Sc held all the change, its formal valence would be the charge plus 4. An atom's spin or share is that in its Voronoi cell.", "charges_tried": ["0", "−1"], "site": "6 of 6", "place_angstrom": [3.33, 10.3, 8.94], "bonds_of_the_Zr_that_was_there_in_r2scan": "O at 2.05, O at 2.06, O at 2.08, O at 2.10, O at 2.13, O at 2.15, O at 2.78 Å", "the_host_cells_atoms_by_number_of_bonds_in_r2scan": {"O": {"2": 3, "3": 46, "4": 23}, "Zr": {"5": 1, "6": 15, "7": 19, "8": 1}}, "structure_before_relaxing_made_from_the_r2scan_host": {"lattice_angstrom": [[10.994, 0.081, 0.074], [0.081, 10.905, 0.126], [0.074, 0.126, 11.398]], "positions_angstrom": {"O1": [4.86, 6.27, 2.72], "O2": [1.33, 9.78, 9.16], "O3": [1.56, 4.63, 2.19], "O4": [8.63, 9.08, 5.44], "O5": [1.15, 8.59, 0.86], "O6": [3.17, 3.55, 7.18], "O7": [1.29, 1.63, 1.76], "O8": [3.25, 0.79, 4.55], "O9": [8.78, 1.88, 11.35], "O10": [1.94, 6.89, 8.3], "O11": [4.23, 0.2, 7.14], "O12": [4.74, 4.0, 4.58], "O13": [1.36, 8.25, 5.72], "O14": [10.68, 7.02, 3.38], "O15": [9.12, 9.49, 0.29], "O16": [6.85, 5.17, 5.95], "O17": [9.93, 2.84, 2.06], "O18": [4.96, 5.86, 8.53], "O19": [7.55, 9.6, 9.31], "O20": [2.74, 5.62, 5.71], "O21": [7.05, 10.8, 6.62], "O22": [7.15, 7.21, 10.56], "O23": [6.08, 8.7, 4.34], "O24": [2.41, 1.27, 8.63], "O25": [8.53, 10.79, 3.04], "O26": [8.61, 3.41, 7.22], "O27": [5.68, 0.13, 3.44], "O28": [7.58, 5.42, 1.07], "O29": [0.25, 1.06, 4.26], "O30": [7.29, 3.99, 10.38], "O31": [9.87, 10.48, 9.27], "O32": [3.7, 9.11, 5.3], "O33": [3.99, 8.4, 8.26], "O34": [10.1, 6.32, 1.08], "O35": [4.88, 6.81, 5.82], "O36": [9.74, 4.17, 11.08], "O37": [2.22, 6.03, 0.09], "O38": [5.79, 3.35, 7.77], "O39": [5.4, 1.76, 5.48], "O40": [8.26, 4.4, 3.23], "O41": [3.13, 10.69, 11.05], "O42": [10.56, 3.95, 4.82], "O43": [4.65, 7.76, 10.76], "O44": [3.84, 3.52, 2.21], "O45": [0.65, 4.57, 8.17], "O46": [1.56, 3.14, 10.99], "O47": [7.77, 1.54, 8.84], "O48": [0.28, 0.12, 0.01], "O49": [0.97, 2.34, 6.91], "O50": [8.19, 2.13, 5.07], "O51": [9.76, 0.25, 6.69], "O52": [10.43, 7.45, 10.1], "O53": [6.68, 10.76, 0.66], "O54": [9.17, 5.47, 8.89], "O55": [4.88, 5.27, 11.4], "O56": [10.93, 6.08, 6.26], "O57": [7.51, 7.74, 2.2], "O58": [3.2, 4.48, 9.71], "O59": [2.13, 3.36, 4.54], "O60": [9.99, 8.19, 7.39], "O61": [2.49, 6.91, 3.2], "O62": [8.65, 6.5, 4.8], "O63": [4.62, 2.54, 10.69], "O64": [10.85, 9.64, 4.29], "O65": [10.77, 2.22, 9.39], "O66": [2.59, 9.57, 2.97], "O67": [6.43, 2.47, 2.07], "O68": [5.2, 10.3, 9.78], "O69": [3.85, 0.82, 1.68], "O70": [1.78, 10.8, 6.7], "O71": [5.13, 8.7, 1.71], "O72": [6.96, 8.06, 7.41], "Zr73": [1.81, 3.17, 8.94], "Zr74": [4.86, 4.76, 6.45], "Zr75": [8.81, 6.31, 2.68], "Zr76": [0.59, 2.77, 3.28], "Zr77": [10.78, 2.15, 0.3], "Zr78": [8.27, 11.0, 10.63], "Zr79": [2.06, 10.68, 1.35], "Zr80": [8.59, 9.63, 7.56], "Zr81": [4.85, 0.69, 11.36], "Zr82": [5.99, 8.37, 9.26], "Zr83": [1.09, 4.3, 6.12], "Zr84": [8.92, 3.3, 9.26], "Zr85": [1.01, 6.73, 1.73], "Zr86": [5.31, 10.55, 5.5], "Zr87": [2.97, 1.64, 6.38], "Zr88": [1.74, 10.13, 4.79], "Zr89": [10.83, 6.56, 8.28], "Zr90": [9.38, 0.24, 4.6], "Zr91": [4.16, 8.17, 3.35], "Zr92": [8.58, 4.17, 5.24], "Zr93": [4.9, 2.08, 3.3], "Zr94": [6.91, 7.29, 5.61], "Zr95": [7.09, 1.93, 6.89], "Zr96": [8.93, 6.11, 10.81], "Zr97": [6.99, 9.75, 2.47], "Zr98": [0.28, 0.51, 7.99], "Zr99": [10.95, 9.33, 10.79], "Zr100": [10.35, 7.87, 5.25], "Zr101": [8.01, 3.36, 1.32], "Zr102": [2.94, 4.11, 0.49], "Zr103": [3.01, 7.53, 6.56], "Zr104": [3.26, 4.99, 3.58], "Zr105": [5.44, 4.09, 9.67], "Zr106": [3.37, 6.56, 9.74], "Zr107": [5.81, 6.78, 0.9], "Sc108": [3.33, 10.3, 8.94]}}, "gap_in_hse06_ev": 5.24, "gap_in_r2scan_ev": 4.07, "levels": [{"charges": "0/−1", "above_valence_edge_in_hse06_ev": 1.13, "below_conduction_edge_in_hse06_ev": 4.11, "above_valence_edge_in_r2scan_ev": 0.5, "notes_on_hse06": ["Here the spin changes on the atoms beside the Sc, and hardly on the Sc itself."]}], "vertical_levels": [{"from_charge": "0", "to_charge": "−1", "above_valence_edge_in_hse06_ev": 2.75, "below_conduction_edge_in_hse06_ev": 2.49}], "states_in_hse06": [{"charge": "0", "unpaired_electrons": 1, "carriers": "on or beside the defect", "lowest_of_the_charges_tried_at_fermi_levels": "below 1.13 eV", "formation_energy_in_r2scan_ev": 2.14, "bonds_of_the_added_Sc": "O at 2.04, O at 2.05, O at 2.08, O at 2.15, O at 2.16, O at 2.17, O at 2.77 Å", "atoms_with_most_spin": [{"atom": "O68", "spin": 0.76, "from_the_added_atom_angstrom": 2.2, "bonds": "Sc at 2.17, Zr at 2.23, Zr at 2.24 Å"}, {"atom": "O19", "spin": 0.13, "from_the_added_atom_angstrom": 4.1, "bonds": "Zr at 2.02, Zr at 2.09, Zr at 2.10 Å"}, {"atom": "O41", "spin": 0.11, "from_the_added_atom_angstrom": 2.1, "bonds": "Zr at 2.00, Zr at 2.04, Sc at 2.15 Å"}], "other_minima": [{"uncorrected_energy_over_this_in_hse06_ev": 0.44, "unpaired_electrons": 1}], "unpaired_electrons_tried_in_either_method": [1], "starts": {"HSE06": 3, "r²SCAN": 8}, "largest_force_ev_per_angstrom": 0.018, "relaxed_positions_of_atoms_that_moved_over_0.15_angstrom": {"O18": [5.04, 5.92, 8.64], "O19": [7.33, 9.72, 9.25]}}, {"charge": "−1", "unpaired_electrons": 0, "lowest_of_the_charges_tried_at_fermi_levels": "above 1.13 eV", "formation_energy_in_r2scan_ev": 2.65, "correction_included_in_hse06_ev": 0.16, "bonds_of_the_added_Sc": "O at 2.05, O at 2.06, O at 2.08, O at 2.11, O at 2.15, O at 2.17 Å", "unpaired_electrons_tried_in_either_method": [0], "starts": {"HSE06": 1, "r²SCAN": 7}, "largest_force_ev_per_angstrom": 0.01}]}